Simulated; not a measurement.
{"formula": "CsMnIO6", "space_group": "P312", "property": "magnetic ordering temperature, exchange couplings and magnons", "method": {"name": "r²SCAN fit to collinear orders' energies, with a classical Monte Carlo", "program": "The DFT code and UppASD 6.0.2", "known_error": "On insulators in our tests, it came within a quarter of the measured ordering temperature for 8 of 17, and was mostly too high."}, "notes": ["These values belong to the calculated collinear order, which may well not be the real one, and another order would have others.", "The couplings are from the energies of collinear orders, with the relaxed crystal held. 16 runs were made, in cells of up to 36 atoms. The k-meshes have 16 to 48 points.", "The model leaves out anisotropy, which can hold a collinear order against a small gain.", "The Curie–Weiss temperature is much rougher than an ordering temperature, and can have the wrong sign where couplings compete.", "A coupling's neighbours are the number of such pairs that an atom of its first site has, on average.", "With the same couplings, quantum spins S would have mean-field and Curie–Weiss temperatures (S + 1)/S times as large as these classical ones.", "For Cr, Mn, Fe and Ni, r²SCAN's couplings are about 1.2 to 2.2 times too strong (judging by Alaei et al., arXiv:2504.15764). Classical spins order too low, which partly hides that in the temperature.", "The values leave out spin–orbit coupling.", "The remaining notes are on the crystal's structure and ground state.", "r²SCAN can choose the wrong magnetic order, or give one to a crystal that really has none."], "caution": "Some of these results are doubtful; see the notes after them.", "values": {"neel_temperature_K": null, "mean_field_temperature_K": null, "curie_weiss_temperature_K": -21, "model_keeps_the_order": false, "magnon_bandwidth_meV": null, "mean_spins_with_what_they_induce_μB": {"Mn": 3.0}, "chief_couplings": [{"pair": "Mn–Mn", "distance_Å": 5.04, "neighbours": 6, "spins": "67% opposed", "J_meV": -0.89}, {"pair": "Mn–Mn", "distance_Å": 8.73, "neighbours": 6, "spins": "67% opposed", "J_meV": -0.02}]}, "structure": {"cell": {"a": 5.039, "c": 6.857}, "sites": [["Cs", "1a", 0, 0, 0], ["Mn", "1d", "1/3", "2/3", 0.5], ["I", "1f", "2/3", "1/3", 0.5], ["O", "6l", 0.3821, 0.0019, 0.6549]], "relaxed_in": "r²SCAN", "starting_structure": "a calculated one, made by putting other elements into a structure from the Materials Project or the Crystallography Open Database and relaxing it with the learned potential PET-OMat"}, "ground_state": {"method": "r²SCAN", "program": "dft", "energy_above_hull_meV_per_atom": 0, "magnetic_order": "antiferromagnetic"}, "notes_on_the_results": {"notes": ["They are fitted to E = −Σ J e·e over pairs of unit vectors, so a positive J favours parallel spins. There are 5 couplings, out to 8.7 Å, which take in those of longer bonds. Of the couplings, 3 are too small to tell from none, and taken as none. The fit misses the energies by 0.01 meV per spin, where those energies span 3.6 meV per spin.", "All of one atom's couplings add up to: Mn +1.81 meV. In such a sum each counts as positive where it favours this order. In the model, parallel spins lie 3.6 meV per spin above this order, with the structure held.", "Cooled in UppASD, the model ends in a spiral or canted state, 0.36 meV per spin below this order. That gain is 28.5% of the cooled state's energy. In that state the Mn–Mn pairs at 5.04 Å that are parallel in this order have a mean cosine of −0.50, and the Mn–Mn pairs at 5.04 Å that are opposed in this order have a mean cosine of −0.50.", "In a classical Monte Carlo (UppASD) the cooled state orders at 2.8 K, against 9.8 K in mean field. Since that state isn't the collinear order that was calculated, neither of its temperatures is given as a value. In one direction its order has next to no stiffness, since its layers or chains are hardly coupled or since couplings cancel, and a lone layer or chain of such spins never quite orders. So the Monte Carlo's figure is only an estimate: the temperature at which the order spreads across the finite sample that was simulated, or across one of its layers. Whether and where the real crystal orders would depend on its anisotropy and on quantum fluctuations, which are left out.", "The remaining notes are on the crystal's structure and ground state.", "Without a U, the gap in r²SCAN of a compound with moments on an open d shell can be several times too narrow."]}, "run_times": {"this_property": ["r²SCAN single point, 6 runs (18 atoms, spin-polarised): from 20 s (48 k-points) to 33 s (36 k-points) on 4 vCPUs (Intel Xeon), summing to 2.8 min.", "r²SCAN single point, 10 runs (36 atoms, spin-polarised): from 15 s (18 k-points) to 35 s (16 k-points) on 16 vCPUs (Intel Xeon), summing to 3.6 min.", "UppASD, classical Heisenberg Monte Carlo temperature scan with the model's ground state (2 spins and 12 couplings per cell, supercells of some thousands of spins): 67 s on 16 vCPUs (Intel Xeon).", "Together these used 87 vCPU-minutes."]}}